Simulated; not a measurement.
{"formula": "Sr3RuO6", "space_group": "P2_1/c", "property": "Bader charges", "method": {"name": "r²SCAN, with Bader's analysis of the density", "program": "our DFT code", "known_error": "In our tests on over 100 crystals, our DFT code's and VASP's mean charges of an element differed by 0.01 e in the median, and by about 0.3 e at most, in perchlorates, where our DFT code's match a calculation with all the electrons."}, "notes": ["A Bader charge is not an oxidation state: in a salt it's usually smaller, and in an alloy it also counts how the atoms share the space.", "Our own script averages the atoms' charges, and gives any maximum of the density on a bond between two like atoms of a non-metal or metalloid to those atoms.", "Electrons between the atoms, as in an electride, count as an atom's unless the density has a maximum there.", "The remaining notes are on the crystal's structure and ground state.", "Without a U, r²SCAN can turn an insulating oxide or halide with moments into a metal.", "r²SCAN can give a metal moments that are too large, or that the real one lacks, and can choose the wrong order."], "caution": "The crystal's structure or ground state is in some doubt; see the notes after the results.", "structure": {"cell": {"a": 5.813, "b": 6.035, "c": 10.092, "beta": 124.73}, "sites": [["Sr", "2a", 0, 0, 0], ["Sr", "4e", 0.2643, 0.0551, 0.7475], ["Ru", "2d", 0.5, 0, 0.5], ["O", "4e", 0.1832, 0.0386, 0.2824], ["O", "4e", 0.2809, 0.6779, 0.0491], ["O", "4e", 0.3927, 0.2372, 0.06]], "relaxed_in": "r²SCAN", "starting_structure": "a calculated one from the Open Quantum Materials Database"}, "values": {"mean_charges_e": {"Sr": 1.61, "Ru": 2.28, "O": -1.18}, "mean_basin_volumes_Å3": {"Sr": 16.5, "Ru": 9.3, "O": 14.5}}, "ground_state": {"method": "r²SCAN", "program": "our DFT code", "energy_above_hull_meV_per_atom": 25, "magnetic_order": "ferromagnetic", "kind_of_order_is_decided_in_this_method": false}, "notes_on_the_results": {"notes": ["The remaining notes are on the crystal's structure and ground state.", "The crystal lies 25 meV per atom above another structure of this formula, one built by analogy with a form of Sr₃WO₆, in space group P1.", "The magnetic order is undecided, since the lowest states are too close to rank with confidence.", "The ground state leaves out spin–orbit coupling, which is strong on Ru, and can change or remove the moments, and with them the order and any gap."]}, "run_times": {"this_property": ["Our DFT code, r²SCAN single point with Bader charges (20 atoms, 300 k-points, spin-polarised): 83 s on 16 vCPUs (AMD EPYC)."]}}